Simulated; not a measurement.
{"formula": "Y6GaTe3S2", "space_group": "C2/m", "property": "electric field gradients and quadrupole couplings", "method": {"name": "r²SCAN+rVV10", "program": "dft", "known_error": "In our tests on 74 crystals, 83 quadrupole couplings of various elements lay typically 10% from the measured ones, and within 25% four times in five, though small ones can be far off."}, "notes": ["Spin–orbit coupling is left out, which can move the gradients at and beside Te. In our tests it moved some heavy elements' by next to nothing, and Bi's in Bi₂Se₃ by over half."], "caution": "Some of these results are doubtful; see the notes after them.", "structure": {"cell": {"a": 7.138, "b": 12.339, "c": 7.398, "beta": 108.67}, "sites": [["Y", "4i", 0.2613, 0, 0.7857], ["Y", "8j", 0.2379, 0.1666, 0.2151], ["Ga", "2a", 0, 0, 0], ["Te", "2d", 0, 0.5, 0.5], ["Te", "4h", 0, 0.1669, 0.5], ["S", "4g", 0, 0.3337, 0]], "relaxed_in": "r²SCAN+rVV10", "starting_structure": "a calculated one from the Alexandria database"}, "values": {"sites": null}, "ground_state": {"method": "r²SCAN+rVV10", "program": "dft", "energy_above_hull_meV_per_atom": 13, "magnetic_order": "none"}, "notes_on_the_results": {"notes": ["The gradients are for atoms at rest. Vzz is the tensor's principal value of largest size, in 10²¹ V/m², and η its asymmetry. C_Q is the size of eQVzz/h, for ⁶⁹Ga, which has spin 3/2 and Q = +171 mb (Stone, IAEA, INDC(NDS)-0833, 2021). A site's number counts its element's sites in the structure's order. None is given as a value, since a gradient at Ga didn't settle.", "The gradient at Ga didn't settle, since its Vzz of about −0.29 changes by 0.08 on a coarser mesh of k-points.", "Vzz at other sites: Y1 −4.68, Y2 −4.93, Te1 +6.43, Te2 +5.61, S −0.07.", "At another element's site that isn't called unsure, a coarser mesh of k-points may change the gradient by up to a quarter, or by 0.04 × 10²¹ V/m² where it is small."]}, "run_times": {"this_property": ["r²SCAN+rVV10 single point with electric field gradients, 2 runs (12 atoms): 17 s (288 k-points) and 25 s (648 k-points) on 16 vCPUs (AMD EPYC)."]}}